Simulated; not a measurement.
{"formula": "Ca2SiO4", "space_group": "P2_1/c", "property": "orbital make-up of the electronic states", "method": {"name": "r²SCAN, with Löwdin's projections of the states", "program": "our DFT code", "known_error": "In our tests on 61 crystals, our DFT code and VASP agreed within 0.05 eV on a centre and 1 point on a share nine times in ten, but another choice of orbitals often changes a share by 10 to 60% of itself, and typically moves a centre by 0.1 eV, or by 0.3 for an early metal's d and 0.7 for a metal's p."}, "notes": ["Our DFT code projects the states on free atoms' orbitals, made orthogonal by Löwdin's method, and our own script averages over energy, so counts and shares are approximate.", "A shell's centre is the mean energy of the middle 80% of its filled states, over all its element's atoms, and its marks are the means around their 10% and 90% points. Its count includes its share of the bonds, so a formally empty shell has one too.", "What a shell has below the lowest energy that is counted, as in the 2s bands of N, O and F, is left out, so its count can be short.", "Energies are from the valence-band top, and states are counted down to −12 eV. A shell may have gaps between its marks, so its centre is a mean and needn't be a level. Weight in a distant band can pull a mark far out, and the centre too.", "The shares of the highest filled and the lowest empty state are means over any states that are degenerate with them. Those within 0.3 eV can differ, since a flatter band nearby can outweigh that state.", "The empty d shell of Ca is projected on for the shares, and not for the counts.", "The d shell of Ca is wide enough to take in part of the neighbours' states, so its weight in the filled states can be too high.", "The remaining notes are on the crystal's structure and ground state.", "A real form can lie above another if it is made at high pressure or temperature. DFT can also misrank two forms, as r²SCAN puts rutile above anatase, and hcp Co above bcc.", "The gap in r²SCAN is typically 20 to 30% too narrow, by our tests."], "caution": "Some of these results are doubtful; see the notes after them.", "structure": {"cell": {"a": 5.505, "b": 6.738, "c": 10.385, "beta": 117.02}, "sites": [["Ca", "4e", 0.0171, 0.0024, 0.2986], ["Ca", "4e", 0.2951, 0.6562, 0.5687], ["Si", "4e", 0.3495, 0.2184, 0.5818], ["O", "4e", 0.1499, 0.1679, 0.1375], ["O", "4e", 0.2752, 0.1705, 0.9271], ["O", "4e", 0.2755, 0.5138, 0.0584], ["O", "4e", 0.3286, 0.7501, 0.3066]], "relaxed_in": "r²SCAN", "starting_structure": "a measured one from the Crystallography Open Database"}, "values": {"filled_shells": {"Si 3p": {"electrons_per_atom": 0.9, "centre_eV": -3.72, "lower_mark_eV": -4.2, "upper_mark_eV": -2.4}, "O 2p": {"electrons_per_atom": 5.3, "centre_eV": -2.13, "lower_mark_eV": -4.4, "upper_mark_eV": -0.5}}, "shares_within_0.3_eV_of_the_valence_band_top_percent": {"O 2p": 95, "Ca 3d": 3, "the rest": 1}, "shares_within_0.3_eV_of_the_conduction_band_bottom_percent": {"Ca 3d": 21, "O 2p": 4, "Si 3p": 1, "the rest": 74}, "shares_of_the_highest_filled_state_percent": {"O 2p": 96, "Ca 3d": 2, "Si 3p": 1, "the rest": 1}, "shares_of_the_lowest_empty_state_percent": {"Ca 3d": 13, "O 2p": 2, "Si 3p": 1, "the rest": 85}}, "ground_state": {"method": "r²SCAN", "program": "our DFT code", "energy_above_hull_meV_per_atom": 14, "magnetic_order": "none"}, "notes_on_the_results": {"notes": ["The rest of the states lies in shells that aren't named, such as most elements' outer s, or in no orbital, as between the atoms. At the conduction-band bottom it is so large that the named shells are a poor description. Most metals' empty p shells aren't projected on, so their neighbours' counts and shares take in part of that weight.", "The remaining notes are on the crystal's structure and ground state.", "The crystal lies 14 meV per atom above another structure of this formula, a measured one (COD 9014595) in space group Pnma."]}, "run_times": {"this_property": ["Our DFT code, r²SCAN single point with density of states, 2 runs (28 atoms, 60 k-points, 540-point k-mesh for the density of states): 38 to 74 s each on 16 vCPUs.", "Of these, the runs added for the analysis of the shells used 20 vCPU-minutes.", "Of these, the runs added for the analysis of the band edges used 10 vCPU-minutes."]}}